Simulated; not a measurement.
{"material": "amorphous Si₇₇B₂₃ oxynitride with 50% N", "nominal_atomic_percent": {"B": 9.17, "N": 30.06, "O": 30.06, "Si": 30.7}, "how_its_cells_were_made": "The learned potential PET-MAD-S 1.6 cooled 6 melts of about 101 atoms (starting temperature 4000 to 4400 K) at 110 to 120 K/ps, with its pressure corrected to DFT's, to 45% of their starting temperature, and then to 300 K in a few ps. VASP, in r²SCAN+rVV10 without spin, then relaxed each glass's atoms and volume at 0 K. Springs kept the hot anions from pairing. So fast a quench leaves more disorder than a real glass has, and the composition may really crystallise or unmix.", "caution": "Some of these results are doubtful; see the notes after them.", "cell": "Number 2 of 6. One cell's values scatter about the glass's.", "atoms_in_the_cell": {"B": 10, "N": 30, "O": 30, "Si": 30}, "structure": {"method": "A learned potential's quench, last relaxed in r²SCAN+rVV10 by our DFT code.", "cubic_cell_side_angstrom": 10.918, "positions_angstrom": {"B": [[6.92, 5.57, 9.45], [3.78, 8.29, 0.95], [2.28, 10.23, 0.46], [0.65, 4.77, 8.85], [1.26, 10.07, 4.69], [6.3, 3.83, 5.46], [2.76, 0.87, 9.45], [3.6, 5.38, 3.65], [7.1, 8.67, 1.87], [5.47, 10.61, 1.86]], "N": [[5.03, 3.11, 5.13], [5.57, 8.73, 9.46], [0.3, 5.63, 9.73], [2.78, 4.25, 4.0], [3.32, 9.33, 0.06], [9.46, 1.91, 4.89], [6.72, 7.26, 2.23], [9.39, 6.21, 1.53], [5.66, 5.91, 8.88], [4.48, 7.04, 0.49], [2.49, 9.82, 4.46], [5.77, 0.41, 0.68], [6.56, 4.71, 6.59], [4.16, 0.45, 9.37], [7.23, 3.35, 4.47], [5.17, 9.42, 4.83], [0.66, 5.4, 5.63], [10.11, 0.57, 2.57], [1.82, 0.29, 10.39], [4.86, 7.26, 6.48], [3.77, 5.04, 6.55], [3.58, 9.36, 7.7], [10.82, 10.2, 4.86], [9.6, 3.34, 2.5], [8.41, 9.95, 4.4], [3.94, 8.27, 2.42], [10.48, 8.61, 2.72], [9.27, 5.01, 4.28], [6.5, 9.8, 2.47], [0.58, 5.78, 2.78]], "O": [[6.03, 2.49, 10.44], [7.07, 6.37, 10.63], [0.05, 1.68, 7.03], [10.41, 10.17, 0.38], [9.77, 7.52, 5.14], [1.63, 10.15, 1.69], [2.26, 1.78, 8.57], [8.03, 1.81, 1.19], [1.95, 7.75, 9.1], [5.75, 2.58, 2.34], [2.39, 2.62, 6.12], [10.33, 8.2, 9.48], [0.97, 3.88, 8.0], [4.33, 10.84, 2.61], [10.5, 1.87, 0.19], [8.68, 9.35, 7.98], [4.69, 5.56, 2.91], [6.9, 0.38, 9.06], [2.1, 7.51, 6.47], [10.33, 0.1, 9.01], [8.08, 8.56, 0.89], [0.63, 9.35, 7.51], [8.86, 3.25, 7.15], [2.95, 6.52, 4.32], [8.36, 0.71, 6.98], [6.33, 9.8, 6.99], [9.12, 5.81, 6.9], [6.45, 0.82, 4.28], [0.85, 7.54, 0.62], [7.92, 4.82, 8.98]], "Si": [[9.62, 0.37, 4.2], [1.42, 2.44, 7.39], [3.91, 9.56, 3.61], [9.92, 5.01, 2.68], [7.95, 6.92, 1.06], [10.22, 9.46, 8.48], [0.64, 7.24, 9.94], [5.66, 0.91, 9.98], [9.6, 1.91, 1.57], [10.01, 5.93, 5.53], [5.99, 2.31, 3.93], [5.43, 7.22, 10.02], [3.46, 3.67, 5.5], [0.09, 0.47, 10.41], [8.88, 3.35, 4.12], [3.33, 6.62, 6.0], [6.66, 10.12, 4.16], [9.41, 1.85, 6.6], [8.12, 4.65, 7.36], [10.91, 10.08, 1.9], [4.17, 9.6, 9.39], [6.44, 1.93, 1.02], [5.28, 5.71, 7.19], [4.97, 9.01, 6.55], [10.87, 7.14, 1.9], [9.78, 8.87, 4.32], [2.06, 8.57, 7.69], [1.43, 5.38, 4.22], [5.04, 6.97, 2.13], [7.53, 10.5, 7.81]]}}, "density": {"method": "The volume that VASP's r²SCAN+rVV10 gave after the learned potential's quench.", "known_error": "It was 4% from the measured density (root mean square) in 45 oxide glasses and dense films.", "g_per_cm3": 2.36}, "thermal_conductivity": {"method": "Calculated by the harmonic theory of Allen and Feldman, in r²SCAN+rVV10 without spin, by our plane-wave PAW DFT code. That relaxed the cell's atoms again at its volume, to 0.003 eV/Å, and found its force constants by perturbation theory, at 500 eV and Γ. They were interpolated to 4×4×4 wavevectors, with the long-ranged forces of the Born charges. A mode's diffusivity sums its couplings to the others by the heat flux, and we gave that sum's delta function a Gaussian's standard deviation of 1.8 meV, which is four spacings of the lower half of the modes. The modes have Bose–Einstein statistics, and the structure is frozen at every temperature. Anharmonicity, the long free paths of sound waves, any electrons' heat and a film's interfaces are left out.", "known_error": "It usually reads low, and it failed its check on films. For about 55 bulk oxide glasses at room temperature, it gave a median 0.8 of the measured value, and 0.65 to 1.1 for eight in ten. About a quarter of those were measured as diffusivities, which we multiplied by our own heat capacities. For 19 oxide and nitride films the median was 0.8 too, but that range was 0.5 to 1.6, and it predicted the changes between one laboratory's films no better than assuming none. In–Zn and In–Ga–Zn oxides read 0.45 to 0.75, and no oxide of Hf or Zr could be checked. Other temperatures are nearly unchecked, and the cold values can be much lower still, as Si₃N₄'s was at 100 K.", "at_300_k_w_per_m_k": 0.964, "along_x_y_and_z_at_300_k_w_per_m_k": [1.05, 0.882, 0.957], "by_temperature_w_per_m_k": {"100 K": 0.406, "150 K": 0.61, "200 K": 0.762, "250 K": 0.877, "300 K": 0.964, "400 K": 1.08, "500 K": 1.16, "600 K": 1.21}}, "dielectric_response": {"method": "Perturbation theory in r²SCAN+rVV10 by our DFT code, on a shifted 2×2×2 mesh, with the ions' part from the harmonic modes at Γ. One soft mode can dominate that part in a cell.", "known_error": "These weren't themselves checked against measurements. In 356 oxide cells both constants were a median 2% above those of a method in VASP, whose static constant erred by about 25% against measured oxides. That one was 1.6 to 1.8 times too high for five of nine films with much La or Zr, and only 0.4 to 0.6 of the four highest measured constants, those of Nb₂O₅, SrTa₂O₆, LaLuO₃ and a bismuth borate.", "electronic_dielectric_constant": 2.82, "static_dielectric_constant": 5.05, "mean_born_charges_e": {"B": 1.9, "N": -2.06, "O": -1.76, "Si": 3.19}}, "notes_on_the_results": {"caution": ["In this cell, as last relaxed in r²SCAN+rVV10 by our DFT code, boron has only two neighbours within 2 Å at 2 of 10 sites. The learned potential's fast quench often leaves such atoms, which a real glass needn't have. In r²SCAN+rVV10, cells with them typically have a harmonic mode at 1,800 to 2,100 cm⁻¹, which cells without them lack."]}, "run_times": ["r²SCAN+rVV10 relaxation, perturbation theory with a field and Allen–Feldman sums in our DFT code (100 atoms): 405 s on 16 vCPUs (AMD EPYC)."]}